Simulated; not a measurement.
{"material": "amorphous As₁₉Ge₉Te₅₄Se₁₈", "family": "selector and phase-change alloys", "design": {"base": "Te", "second": "As", "second_percent": 19, "third": "Ge", "third_percent": 9, "fourth": "Se", "fourth_percent": 18}, "nominal_atomic_percent": {"As": 19.0, "Ge": 9.0, "Se": 18.0, "Te": 54.0}, "method": "A learned potential (a NEP) cooled 6 melts of about 100 atoms (starting temperature 1200 K) at 0.7 K/ps, under 0.3 GPa, and another, PET-MAD, annealed them. r²SCAN+rVV10 then relaxed each glass's atoms and volume at 0 K. The melts were cooled under a load, which was chosen to bring six trial glasses near their measured densities. So fast a quench leaves more disorder than a real glass has, and the composition may really crystallise or unmix. The cells were relaxed in r²SCAN+rVV10 at one k-point, without spin, first by VASP and then more tightly by our DFT code, which moved a cell's atoms by up to 0.09 Å. The density, the neighbours, the spectrum and HSE06's levels are our DFT code's, of the cells as it left them. The moduli, the formation energy and any dielectric constant are VASP's, of the cells as VASP had left them. A cell counts as relaxed if no force is over 0.15 eV/Å. A learned potential proposes how the ions follow a strain or a field, and directions in which it slides are pinned. That can leave one cell's modulus a fifth too high. The moduli are Voigt's averages, an upper bound. Neighbours are counted within 0.4 Å of the sum of their covalent radii but not across four-membered rings, and their means are over the atoms. The mean bond length averages each kind of bond's median. The formation energy is from the elements' crystals and molecules, whose runs had their own cutoff and k-meshes, with no correction. The electrons' responses are plain r²SCAN's. The spectrum is our DFT code's, of independent electrons on a 2×2×2 mesh, with the empty bands raised by HSE06's shift. Tauc's line is fitted where α is 100,000 to 400,000 per cm. The index is at 1550 nm, from that spectrum alone. The index leaves out the defects' absorption, below the Tauc gap or under 0.25 eV in r²SCAN. From that cut up to the foot of the range of Tauc's fit, or to 0.2 eV above the cut if that is higher, ε₂ is capped by a curve of Tauc's form, (1 − cut/E)², which is scaled to meet the spectrum there, so that ε₂ falls to zero with no step. That shape is a choice. The index's standard error holds the cut and the cap still. A nearly gapless cell's index can be a fifth from the others'. The gap between a cell's HSE06 levels is left out where its gap at Γ in r²SCAN+rVV10 is under 0.25 eV, as such a cell may have a lower state with spin. In plain r²SCAN the mean gap of the cells whose HSE06 gaps are given is 0.42 eV at Γ, but 0.26 eV on the spectrum's mesh, so a gap at Γ can overstate a cell's band gap.", "check_against_measurements": {"summary": "Against measurements on chalcogenide films and glasses, this method's mean error, and its root-mean-square error in a change, were: density 3% low and 4% (32 cases, and 1 with no value); Young's modulus 14% low and 20% (32 cases); index 7% high and 11% (18 cases); dielectric constant κ 4% high and 24% (8 cases, and 2 with no value); Tauc gap 22% low and 29% (27 cases). Over amorphous materials of all sorts, they were 1% high and 2% for 50 bond lengths, and 1% high and 13% for 53 coordination numbers. Between like materials the Tauc gap did no better than predicting no change. There were too few cases to judge dielectric constant κ. No formation energy or thermal conductivity was compared. The check didn't have the cap on the spectrum, or our DFT code's relaxation, spectra and levels, so the errors with those are untested.", "properties": {"density": {"bar": "met", "least_change_taken_as_resolved": "10%"}, "Young's modulus": {"bar": "missed, with an error in a change of 20%, against a bar of 13% and 44% for predicting no change", "least_change_taken_as_resolved": "22%"}, "refractive index": {"bar": "missed, with an error in a change of 11%, against a bar of 3.5% and 22% for predicting no change", "least_change_taken_as_resolved": "13%"}, "mean bond length": {"bar": "missed, with an error in a change of 2.7% among films, against a bar of 2% and 22% for predicting no change", "least_change_taken_as_resolved": "4%"}, "mean coordination number": {"bar": "missed, with an error in a change of 13% (15% among films), against a bar of 10% and 69% for predicting no change", "least_change_taken_as_resolved": "17%"}}, "failed": {"Tauc gap, between like materials": "an error in a change of 29%, against a bar of 9% and 24% for predicting no change"}}, "density_g_per_cm3": {"mean": 5.254, "standard_error": 0.012, "cells": 6}, "youngs_modulus_gpa": null, "refractive_index": {"mean": 3.895, "standard_error": 0.043, "cells": 6}, "tauc_gap_ev": {"mean": 0.834, "standard_error": 0.033, "cells": 6}, "mean_coordination": {"mean": 2.49, "standard_error": 0.022, "cells": 6}, "mean_bond_length_angstrom": {"mean": 2.624, "standard_error": 0.007, "cells": 6}, "formation_energy_ev_per_atom": {"mean": 0.042, "standard_error": 0.003, "cells": 6}, "reuss_lower_bound_on_youngs_modulus_gpa": null, "neighbours": {"As": {"As": {"number": 0.509, "median_distance_angstrom": 2.511}, "Ge": {"number": 0.149, "median_distance_angstrom": 2.501}, "Se": {"number": 0.675, "median_distance_angstrom": 2.418}, "Te": {"number": 1.667, "median_distance_angstrom": 2.645}}, "Ge": {"As": {"number": 0.315, "median_distance_angstrom": 2.501}, "Se": {"number": 2.019, "median_distance_angstrom": 2.388}, "Te": {"number": 1.63, "median_distance_angstrom": 2.615}}, "Se": {"As": {"number": 0.713, "median_distance_angstrom": 2.418}, "Ge": {"number": 1.009, "median_distance_angstrom": 2.388}, "Te": {"number": 0.296, "median_distance_angstrom": 2.639}}, "Te": {"As": {"number": 0.586, "median_distance_angstrom": 2.645}, "Ge": {"number": 0.272, "median_distance_angstrom": 2.615}, "Se": {"number": 0.099, "median_distance_angstrom": 2.639}, "Te": {"number": 1.265, "median_distance_angstrom": 2.837}}}, "spectrum": {"note": "Near and below the gap it includes the defect states that so fast a quench leaves. There one cell's transition can dominate, and so coarse a mesh can exaggerate it.", "photon_energy_ev": [0.3, 0.8, 1.3, 1.8, 2.3, 2.8, 3.3, 3.8], "epsilon_2": [0.0, 3.518, 5.334, 11.141, 14.461, 15.003, 13.035, 11.098]}, "each_cells_hse06_gap_between_levels_at_gamma_ev": [0.693, 0.515, 0.779, null, 0.524, null], "hse06_shift_of_the_spectrum_ev": 0.322, "each_cells_refractive_index": [4.057, 3.953, 3.772, 3.876, 3.916, 3.792], "notes_on_the_results": {"why_null": "Values of youngs_modulus_gpa and reuss_lower_bound_on_youngs_modulus_gpa that aren't known to be sound are left out.", "remarks": ["Cell 1 gave no response to a field. As VASP had left it, its ε∞ was very uneven or far too large, as a level in the gap can make it, and is left out.", "Cell 2 gave no response to a field. As VASP had left it, its gap in r²SCAN is under 0.25 eV, which is too narrow for a finite field.", "Cell 4 gave no response to a field. As VASP had left it, its gap in r²SCAN is under 0.25 eV, which is too narrow for a finite field.", "HSE06's highest filled and lowest empty levels at Γ may be a defect's.", "HSE06's shift is how much further apart it puts the six levels on each side of the gap, on average, than r²SCAN does.", "Tauc's line is fitted to the cells' mean r²SCAN spectrum of independent electrons, raised by HSE06's shift, where α is 100,000 to 400,000 cm⁻¹.", "The cells that have a spectrum have a mean density of 5.254 g/cm³.", "The index depends on the place and the shape of its cut. With a linear ramp from 0.2 eV below the cut to 0.2 eV above it, in place of the cap, it would be 4.011."]}, "run_times": ["melt and quench on a learned NEP in LAMMPS, and an anneal on PET-MAD-S 1.6, 6 runs (98 to 102 atoms): 616 to 684 s each on 4 vCPUs (Intel Xeon).", "r²SCAN+rVV10 relaxation in our DFT code, 6 runs (98 to 102 atoms): 90 to 318 s each on 8 vCPUs (AMD EPYC, Intel Xeon).", "r²SCAN optical spectrum and HSE06 levels in our DFT code, 6 runs (98 to 102 atoms): 140 to 375 s each on 16 vCPUs (AMD EPYC, Intel Xeon)."]}